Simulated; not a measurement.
{"fragment": "AlI3", "formula": "AlI3", "covered_by": "N(CH3)2*, 5 in the cell, or 4.3 a nm²", "face": "Al₃Sc(111)", "about": "Part of a network of reactions for the thermal atomic layer deposition of Al3Sc on itself. The slab was cut from the crystal at rev-vdW-DF2's lattice (a = 4.094 Å), and is 7.3 Å thick, with its lowest 50% of atoms held and Al and Sc outermost. In rev-vdW-DF2 it had the lowest surface energy of 9 endings of 5 low-index faces that aren't polar, each in its smallest cell, at chemical potentials midway between those of the film's equilibria with its two neighbouring solids. In rev-vdW-DF2's tests of this slab with Cl, CO and an adatom, a finer k-mesh than the energies' moved an energy of adsorption by up to 0.03 eV (2.3%), a wider cell (where the site was the same) by 0.04 eV (2.8%), and more held layers by 0.11 eV (7.6%), where the percentages are of those energies' mean size.", "method": "Plane-wave PAW DFT in our DFT code. rev-vdW-DF2 made the structures and vibrations, from starts that learned potentials proposed, and r²SCAN+rVV10, optB88-vdW and RPBE are single points on those structures. optB88-vdW is close kin to rev-vdW-DF2, so their agreement shows little. RPBE has no dispersion, so it binds large fragments too weakly, to the slab and to each other. A star marks what is adsorbed. Energies are electronic, with no zero-point energy unless they say so. PET-MAD ran with D3 dispersion. The slab is Al48Sc16, with its lowest 32 atoms held, in a cell of 1.16 nm² by 27.5 Å, with a dipole correction. Its k-mesh is 2×2 shifted for structures and 3×3 shifted for energies, which are extrapolated from a Gaussian smearing of 0.2 eV. Each energy had a search for lower electronic states. rev-vdW-DF2's also tested for a magnet, and the other methods have spin only where it found one. In a bond or a structure the slab's atoms are marked (s) and the layer's (l), and z is from the slab's highest atom under the layer alone. Atoms count as bonded within 1.22 times the sum of their covalent radii plus 0.1 Å, and hollows of different stacking aren't told apart. Wavenumbers are with the slab held still, so by the reduced mass the stretch of a bond to one of its atoms is too low, by up to about half where that atom is much the lighter. The layer is held still too, so the stretch of a heavy atom's bond to one of its light atoms can be several times too low. The layer's copies are spectators, and whatever the equation names is added to them. Every structure has that same count, which stay whole on the slab but are arranged anew, and its energy is taken against the layer alone, as its own search arranged it, which needn't be the lowest way. What is added can squeeze the spectators into the rest of a small cell, which can cost more than on a wide face at this coverage. Only a metal atom that is added, bare or in a complex, may bond to spectators, and not if one of its ligands is their like. Any other bond to one counts as another species, and so as another step. Whether such a layer would form, or last at a process's temperature, isn't tested here.", "the_layer_alone_in_rev-vdW-DF2": {"copies_by_their_bonds": {"N to 1 Al and 1 Sc": 4, "N to 1 Sc": 1}}, "known_errors": ["Against 9 binding energies of H, O and small molecules on Ru, Rh and Ir, derived from measurements, the mean absolute error was 0.33 eV (29% of the mean size) in rev-vdW-DF2, 0.49 (43%) in r²SCAN+rVV10, 0.33 (29%) in optB88-vdW and 0.29 (25%) in RPBE. In rev-vdW-DF2, all of them were too strong. RPBE's error is mostly that of NH₃ and two alkanes, which it binds too weakly or not at all. In rev-vdW-DF2, 7 differences between them of over 0.2 eV (0.61 on average) were 25% off, and 100% had the right sign. So rev-vdW-DF2 missed our pass mark (0.2 eV and 25%, with differences under 50% off and 85% right in sign). Trends between faces are barely tested. No measured case had a halogen, a precursor or a large ligand, or was on Mo or a compound.", "In all 26 whole reactions that were checked against tabulated enthalpies (of metal halides, carbonyls and RuO₄), all four methods put the way from the gaseous precursor to the film too far uphill, by a mean 1.6 to 1.9 eV a molecule (47% to 57% of the mean size). Their spread doesn't show this error, and how it's shared among the steps is unknown.", "That check is of clean faces. Among spectators only two values were checked, water's binding among O on Ru and CO's barrier to burning among O on Rh (with 0.44 of a layer, against the measured 0.5), and the mean absolute error was 0.18 eV (20% of the mean size) in rev-vdW-DF2, 0.33 (37%) in r²SCAN+rVV10, 0.18 (21%) in optB88-vdW and 0.27 (30%) in RPBE. These are too few for a pass.", "A lower arrangement may exist. A fragment that is no step's reactant has seldom had such a start.", "Of 161 random states and tops on covered faces, a search twice as long from another seed found one lower by over 0.1 eV for 29 (18%), by 1.12 eV at most, and only a higher one for 25. It found one for 1 of the 2 that had none.", "In 14 random cases with no spin in the narrower cells, VASP's r²SCAN+rVV10 gave the saddles' heights over their two ends within 0.008 eV of this program's on average (1.0% of their mean size), and 0.04 eV at worst."], "search": "The learned potential PET-MAD relaxed 56 starts, and then 72 changes to the lowest. The starts brought the free molecule down onto the layer or into a hole in it, or took its poses from the clean face, so a lower form may lie behind a barrier. Some were set aside, as one of the slab's atoms left its site (2 starts). Another learned potential relaxed the lowest again. DFT relaxed 6 of the proposed structures.", "reaction": "AlI3(g) → AlI3*", "its_energy_eV": {"covered": {"rev-vdW-DF2": -0.78, "r²SCAN+rVV10": -0.75, "optB88-vdW": -0.94, "RPBE": 0.52, "range": "1.46 eV, 195% of their mean size (0.19 eV without RPBE)", "signs": "differ, but only by RPBE's"}, "clean": {"rev-vdW-DF2": -2.52, "r²SCAN+rVV10": -2.53, "optB88-vdW": -2.54, "RPBE": -1.27}}, "rise_from_the_clean_face_eV": {"rev-vdW-DF2": 1.74, "r²SCAN+rVV10": 1.78, "optB88-vdW": 1.6, "RPBE": 1.8, "range": "0.20 eV, 12% of their mean size (0.18 eV without RPBE)", "signs": "agree"}, "in_rev-vdW-DF2": {"bonded": "I to 1 Sc", "bonded_on_the_clean_face": "Al to 2 Al and 1 Sc; I to 1 Sc (×3)", "bonds_to_the_slab_Å": {"I2–Sc(s)": [3.14]}, "own_bonds_Å": {"Al1–I2": 2.58, "Al1–I3": 2.5, "Al1–I4": 2.51}, "bader_charge_e": -0.2, "bader_charges_e": {"Al1": 1.85, "I2": -0.7, "I3": -0.68, "I4": -0.68}, "work_function_eV": {"the_layer_alone": 3.33, "with_it": 3.89}, "wavenumbers_cm-1": "8 16 24 31 35 51 60 63 97 129 351 375", "to_the_nearest_spectators_Å": ["Al1–H(l) 2.47", "I2–H(l) 2.96", "I2–H(l) 3.25"], "structure_Å": "Al1 0.00 0.00 4.69; I2 0.80 -1.42 2.70; I3 1.68 1.31 6.01; I4 -2.14 -0.61 5.86; Sc(s) 0.82 -1.03 -0.41; H(l) -1.44 0.78 2.85; H(l) 3.04 -3.30 3.15; H(l) -0.99 -4.11 2.32"}, "notes": ["AlI3* is bound differently on the clean face (Al to 2 Al and 1 Sc; I to 1 Sc (×3)), so the two faces' values are of unlike states."], "doubts": ["Some of these results are doubtful; see the notes after them."], "notes_on_the_results": {"doubts": ["In rev-vdW-DF2 1 of 6 starts of AlI3* didn't stay as they were. The lowest of those bonded to a spectator, or changed or pushed off one, 0.35 eV below the given state, which may be short-lived."]}, "run_times": ["a search for a fragment's layers with the learned potential PET-MAD (172 atoms): 4,775 s on 16 vCPUs (AMD EPYC).", "anneals by molecular dynamics, and relaxations with a learned potential, and not DFT (109 atoms): 135 s on one shared H100.", "relaxations with a learned potential, and not DFT, 2 runs (109 to 113 atoms): 2 to 3 s each on one shared H100.", "rev-vdW-DF2 relaxation of a slab in our DFT code, 11 runs (109 to 113 atoms): 89 to 292 s each on 16 vCPUs (AMD EPYC, Intel Xeon).", "rev-vdW-DF2 single point on a slab in our DFT code, with a search for lower electronic states, 7 runs (109 to 113 atoms): 30 to 695 s each on 16 vCPUs (AMD EPYC, Intel Xeon).", "a search for a fragment's poses with the learned potential PET-MAD (68 atoms): 763 s on 16 vCPUs (AMD EPYC).", "a search for a fragment's poses among spectators with the learned potential PET-MAD (113 atoms): 1,263 s on 16 vCPUs (AMD EPYC).", "r²SCAN+rVV10 single point on a slab in our DFT code, with a search for lower electronic states, 4 runs (109 to 113 atoms): 102 to 408 s each on 16 vCPUs (AMD EPYC, Intel Xeon).", "optB88-vdW single point on a slab in our DFT code, with a search for lower electronic states, 4 runs (109 to 113 atoms): 34 to 67 s each on 16 vCPUs (AMD EPYC, Intel Xeon).", "RPBE single point on a slab in our DFT code, with a search for lower electronic states, 4 runs (109 to 113 atoms): 27 to 41 s each on 16 vCPUs (AMD EPYC).", "rev-vdW-DF2 force constants of an adsorbate by finite differences in our DFT code (113 atoms): 545 s on 16 vCPUs (Intel Xeon).", "rev-vdW-DF2 relaxation with a molecule's height held in our DFT code, with the learned potential PET-MAD choosing the steps, 2 runs (113 atoms): 46 to 97 s each on 16 vCPUs (AMD EPYC, Intel Xeon)."]}